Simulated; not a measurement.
{"formula": "Ti4PdBi2", "space_group": "I4/mcm", "property": "electric field gradients and quadrupole couplings", "method": {"name": "r²SCAN", "program": "our DFT code", "known_error": "In our tests on 74 crystals, none a known magnet or with a U, 83 quadrupole couplings lay typically 10% from the measured ones, but small ones can be far off, and in four salts with nearly degenerate d orbitals Fe's Mössbauer splittings were mostly 1.6 to 3 times too large."}, "notes": ["The gradients are for atoms at rest. Vzz is the tensor's principal value of largest size. A coupling is the size of eQVzz/h, for the isotope's tabulated quadrupole moment Q (Stone, IAEA, INDC(NDS)-0833, 2021, and for Bi arXiv:2503.19488). The gradients are calculated with harder PAW data than usual, which can change the gradients at elements other than Bi by about a tenth.", "Spin–orbit coupling is left out, which can move the gradients at and beside Bi. In our tests it moved some heavy elements' by next to nothing, and Bi's in Bi₂Se₃ by over half.", "The gradient at Pd is what is left of large parts that cancel. In our repeats of gradients over 0.3 × 10²¹ V/m² that passed our other checks, our DFT code's and VASP's sizes differed by over a quarter at 3 of 36 sites of Pd and 12 of 55 of Pt.", "The remaining notes are on the crystal's structure and ground state.", "r²SCAN can give a metal moments that are too large, or that the real one lacks, and can choose the wrong order."], "caution": "Some of these results are doubtful; see the notes after them.", "values": {"sites": {"Ti": {"Vzz_1e21_V_per_m2": 2.39, "asymmetry": 0.01, "isotope": "49Ti", "quadrupole_coupling_size_MHz": 14.3, "highest_NQR_line_MHz": 3.06}, "Pd": {"Vzz_1e21_V_per_m2": 1.31, "asymmetry": 0.38, "isotope": "105Pd", "quadrupole_coupling_size_MHz": 20.9, "highest_NQR_line_MHz": 6.1}, "Bi": {"Vzz_1e21_V_per_m2": -15.0, "asymmetry": 0.46, "Vzz_axis": "at right angles to c (towards a neighbouring Ti)", "isotope": "209Bi", "quadrupole_coupling_size_MHz": 153, "highest_NQR_line_MHz": 25.1}}}, "structure": {"cell": {"a": 10.645, "c": 5.065}, "sites": [["Ti", "16k", 0.0842, 0.2074, 0], ["Pd", "4a", 0, 0, 0.25], ["Bi", "8h", 0.1418, 0.6418, 0]], "relaxed_in": "r²SCAN", "starting_structure": "a calculated one, made by putting other elements into a structure from the Materials Project or the Crystallography Open Database and relaxing it with the learned potential PET-OMat"}, "ground_state": {"method": "r²SCAN", "program": "our DFT code", "energy_above_hull_meV_per_atom": 21, "magnetic_order": "antiferromagnetic", "kind_of_order_is_decided_in_this_method": false}, "notes_on_the_results": {"notes": ["By Löwdin's projections, Bi's p orbital along the axis of Vzz holds 1.30 electrons, and the two across it 1.28 each on average. These counts move charge from anions to cations, so they compare only between sites with like neighbours, and to about 0.03 electron. In our tests an imbalance of under 0.2 electron followed the gradient poorly.", "At Ti and Pd, a coarser mesh of k-points may change the gradient by up to a quarter, or by 0.04 × 10²¹ V/m² where it is small.", "The gradients are those of the magnetic state, whose order, uneven filling of the orbitals or slight distortion can give a site a gradient or an asymmetry that the structure's symmetry forbids. Where it makes a site's atoms differ, the largest is given. Vzz runs from −15.0 to −12.8 at Bi and from +1.57 to +2.39 at Ti. An NQR line leaves out the hyperfine field of that order, which would split it.", "The remaining notes are on the crystal's structure and ground state.", "The magnetic order is undecided, since the lowest states are too close to rank with confidence.", "In its magnetic order, a distortion strains the crystal by up to 0.6% and shifts atoms by up to 0.01 Å, which is averaged out in the structure that is given."]}, "run_times": {"this_property": ["Our DFT code, r²SCAN single point with electric field gradients, 2 runs (28 atoms, spin-polarised, 800 eV cutoff): 3.1 min (96 k-points) and 5.2 min (180 k-points) on 16 vCPUs (AMD EPYC).", "Our DFT code, r²SCAN single point (28 atoms, 160 k-points, spin-polarised): 85 s on 16 vCPUs (AMD EPYC).", "Together these used 2.6 vCPU-hours."]}}